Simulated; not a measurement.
{"material": "amorphous Al₀.₇Ta₀.₃O₁.₈ on SiGe₃", "family": "amorphous insulators on silicon, germanium and other cubic channels", "design": {"channel": "SiGe3", "host": "Al", "guest": "Ta", "share": 0.3, "nitrogen": 0}, "what": "one periodic stack of amorphous Al₀.₇Ta₀.₃O₁.₈ and SiGe₃(001), with two interfaces", "formula": "Al35Ta15Ge64O106Si24", "method": "A stack is periodic, with two abrupt interfaces on SiGe₃(001), and has no native oxide, interlayer, hydrogen or fixed charge. The insulator has just enough extra anions to take the electrons of the faces' cut bonds. The channel is an unstrained, ordered cell of eight atoms, and not a random alloy. The insulator was melted and quenched between the faces by the learned potential PET-MAD, with every mass set to 25 u, under restraints that keep the channel whole, its back bonds free of anions, the anions apart and the film unpolarised. Then r²SCAN relaxed it for up to about eight steps at one k-point, with the channel's inner planes held, and lined up the two sides by the potentials at their atoms. The insulator's edges are medians over 6 cells of the glass alone, which PET-MAD quenched and r²SCAN relaxed. They are from PBE0 with 1/ε∞ of exact exchange, in one snapshot of PET-MAD's zero-point and 300 K vibrations. The channel's edges are HSE06's at r²SCAN's lattice, with the valence edge raised as spin–orbit coupling raises r²SCAN's. The code is our DFT code, but for the channel's lattice and spin–orbit shift and the glass's ε∞, which are VASP's.", "check_against_measurements": {"summary": "This method failed its check, against internal photoemission from one group on 12 channels and photoemission from seven groups on silicon. Between channels, a change in the insulator's conduction edge over the channel's valence edge was 0.68 eV off (root mean square), where 0.5 was allowed and predicting no change gives 0.70. A change of insulator was 0.69 eV off for electrons, against 0.64, and 0.87 for holes, against 0.92. Without silica, both were about twice as far off as predicting no change. Against internal photoemission, the conduction edges of insulators other than silica lay 0.5 eV too low on silicon, on average, and 0.5 eV too high on germanium. Barriers for holes were 0.7 eV too high on average, and Al₂O₃'s and HfO₂'s on silicon 0.9 to 2.3 eV too high. Nine of the alloy channels weren't compared, SiGe among them. The channel's gap, which the barrier for electrons subtracts, is unchecked, as are the density, the permittivity and the bonds.", "properties": {}}, "caveats": ["The potential feels no long-range field, and it sets where the ions near the interface end up, and so the interface's dipole. Melting eight pairs again in r²SCAN moved their mean barriers by up to 0.7 eV, and the standard errors leave that out.", "A stack has a gap if r²SCAN gives it over 0.3 eV at its one k-point. The others are averaged in, and the mean is unsound if they are the majority.", "By our own rule, a cell is partly crystallised if its cations' strongest Bragg peak is over half a perfect crystal's. Glassy ones have 0.15 to 0.4 of it, and some lie between.", "The hybrid's gaps of these glasses can miss those of real films by about 2 eV either way. Silica's is 9.9 eV against a measured 8.9 (Afanas'ev and Stesmans, 2000)."], "this_stack": {"electron_barrier_ev": 1.826, "hole_barrier_ev": 4.0, "r2scan_gap_at_one_k_point_ev": 0.56}, "mean_of_all_stacks": {"electron_barrier_ev": 2.256, "hole_barrier_ev": 3.57, "percent_with_a_gap": 90.0}, "partly_crystallised": false, "strongest_bragg_peak_of_the_cations": 0.214, "mean_atom_of_the_channel_faces": {"bonds_to_insulator_anions": 1.938, "bonds_to_insulator_cations": 0.0, "bonds_along_the_face": 0.0, "share_with_under_four_bonds": 0.062}, "largest_force_left_ev_angstrom": 0.068, "quench_ps": 13.8, "structure_from_learned_potential": {"lattice_angstrom": [[11.229, 0.0, 0.0], [0.0, 11.229, 0.0], [0.0, 0.0, 32.465]], "sites_fractional": [["Ge", 0.9847, 0.9783, 0.4287], ["Ge", 0.2789, 0.2517, 0.4324], ["Ge", 0.9835, 0.4734, 0.4398], ["Ge", 0.2652, 0.7594, 0.4319], ["Ge", 0.4791, 0.9666, 0.4333], ["Ge", 0.7802, 0.2531, 0.43], ["Ge", 0.4874, 0.4695, 0.4272], ["Ge", 0.7757, 0.7724, 0.4312], ["Ge", 0.3756, 0.1092, 0.3881], ["Ge", 0.3719, 0.6163, 0.3884], ["Ge", 0.8792, 0.1172, 0.3844], ["Ge", 0.8782, 0.6158, 0.392], ["Si", 0.1313, 0.3736, 0.3939], ["Si", 0.1275, 0.8697, 0.3881], ["Si", 0.637, 0.3677, 0.3883], ["Si", 0.6283, 0.8743, 0.3891], ["Si", 0.2454, 0.9954, 0.3458], ["Si", 0.2444, 0.4957, 0.3472], ["Si", 0.7457, 0.9978, 0.3455], ["Si", 0.7506, 0.4992, 0.347], ["Ge", 0.0073, 0.2533, 0.3473], ["Ge", 0.0009, 0.7449, 0.3472], ["Ge", 0.5024, 0.2459, 0.3473], ["Ge", 0.5017, 0.7478, 0.3473], ["Ge", 0.1264, 0.1236, 0.3026], ["Ge", 0.3736, 0.3764, 0.3026], ["Ge", 0.1264, 0.6236, 0.3026], ["Ge", 0.3736, 0.8764, 0.3026], ["Ge", 0.6264, 0.1236, 0.3026], ["Ge", 0.8736, 0.3764, 0.3026], ["Ge", 0.6264, 0.6236, 0.3026], ["Ge", 0.8736, 0.8764, 0.3026], ["Ge", 0.0014, 0.9986, 0.2584], ["Ge", 0.2486, 0.2514, 0.2584], ["Ge", 0.0014, 0.4986, 0.2584], ["Ge", 0.2486, 0.7514, 0.2584], ["Ge", 0.5014, 0.9986, 0.2584], ["Ge", 0.7486, 0.2514, 0.2584], ["Ge", 0.5014, 0.4986, 0.2584], ["Ge", 0.7486, 0.7514, 0.2584], ["Ge", 0.3736, 0.1236, 0.2152], ["Ge", 0.3736, 0.6236, 0.2152], ["Ge", 0.8736, 0.1236, 0.2152], ["Ge", 0.8736, 0.6236, 0.2152], ["Si", 0.1264, 0.3764, 0.2152], ["Si", 0.1264, 0.8764, 0.2152], ["Si", 0.6264, 0.3764, 0.2152], ["Si", 0.6264, 0.8764, 0.2152], ["Si", 0.2486, 0.9986, 0.1729], ["Si", 0.2486, 0.4986, 0.1729], ["Si", 0.7486, 0.9986, 0.1729], ["Si", 0.7486, 0.4986, 0.1729], ["Ge", 0.0014, 0.2514, 0.1729], ["Ge", 0.0014, 0.7514, 0.1729], ["Ge", 0.5014, 0.2514, 0.1729], ["Ge", 0.5014, 0.7514, 0.1729], ["Ge", 0.1264, 0.1236, 0.1297], ["Ge", 0.3736, 0.3764, 0.1297], ["Ge", 0.1264, 0.6236, 0.1297], ["Ge", 0.3736, 0.8764, 0.1297], ["Ge", 0.6264, 0.1236, 0.1297], ["Ge", 0.8736, 0.3764, 0.1297], ["Ge", 0.6264, 0.6236, 0.1297], ["Ge", 0.8736, 0.8764, 0.1297], ["Ge", 0.9957, 0.0069, 0.0861], ["Ge", 0.2479, 0.2541, 0.0866], ["Ge", 0.9996, 0.5025, 0.0844], ["Ge", 0.2441, 0.7579, 0.0838], ["Ge", 0.4968, 0.005, 0.0839], ["Ge", 0.7468, 0.2546, 0.0839], ["Ge", 0.4987, 0.504, 0.086], ["Ge", 0.7473, 0.7532, 0.0853], ["Ge", 0.3687, 0.1329, 0.0411], ["Ge", 0.3791, 0.6363, 0.0428], ["Ge", 0.8841, 0.1417, 0.0402], ["Ge", 0.8676, 0.6222, 0.0415], ["Si", 0.1386, 0.3888, 0.0443], ["Si", 0.1167, 0.8878, 0.0427], ["Si", 0.6196, 0.3797, 0.043], ["Si", 0.6325, 0.8901, 0.043], ["Si", 0.2155, 0.0351, 0.0021], ["Si", 0.2781, 0.4937, 0.0021], ["Si", 0.7794, 0.9921, 0.003], ["Si", 0.7182, 0.5206, 0.0008], ["Ge", 0.0316, 0.2657, 0.9957], ["Ge", 0.9741, 0.7716, 0.0004], ["Ge", 0.483, 0.2746, 0.9951], ["Ge", 0.5238, 0.75, 0.9994], ["Al", 0.0461, 0.477, 0.6145], ["O", 0.721, 0.3022, 0.5869], ["Ta", 0.9469, 0.7488, 0.5994], ["O", 0.4697, 0.3963, 0.6261], ["O", 0.9366, 0.055, 0.9119], ["Al", 0.4766, 0.0693, 0.778], ["O", 0.9842, 0.1477, 0.7009], ["O", 0.6868, 0.0417, 0.5473], ["Al", 0.4491, 0.2148, 0.7147], ["Al", 0.8772, 0.6014, 0.8374], ["O", 0.0254, 0.616, 0.6409], ["Al", 0.7346, 0.503, 0.9045], ["O", 0.5474, 0.4856, 0.5576], ["Al", 0.0125, 0.4077, 0.901], ["Ta", 0.3978, 0.659, 0.6968], ["O", 0.6613, 0.6251, 0.8787], ["O", 0.2309, 0.1379, 0.614], ["O", 0.1167, 0.2439, 0.5411], ["Al", 0.3948, 0.9093, 0.8411], ["O", 0.8726, 0.9696, 0.6843], ["O", 0.7746, 0.492, 0.5165], ["O", 0.9649, 0.5099, 0.8054], ["O", 0.715, 0.7114, 0.4764], ["O", 0.9397, 0.2034, 0.6174], ["O", 0.535, 0.5364, 0.4735], ["Al", 0.5319, 0.9197, 0.7162], ["Ta", 0.9921, 0.3119, 0.7076], ["O", 0.3554, 0.0368, 0.8122], ["O", 0.3982, 0.3508, 0.4445], ["Ta", 0.3032, 0.2815, 0.6215], ["O", 0.1724, 0.038, 0.8947], ["O", 0.7825, 0.0303, 0.6174], ["O", 0.5101, 0.7824, 0.9475], ["O", 0.7591, 0.1149, 0.7471], ["O", 0.3617, 0.2979, 0.5648], ["O", 0.8906, 0.7532, 0.8317], ["O", 0.766, 0.2753, 0.8118], ["O", 0.4619, 0.6767, 0.6254], ["Al", 0.2454, 0.5269, 0.8568], ["O", 0.2781, 0.8324, 0.8165], ["Al", 0.6281, 0.1163, 0.5021], ["O", 0.4344, 0.2392, 0.849], ["O", 0.6292, 0.4068, 0.8797], ["O", 0.7492, 0.4719, 0.956], ["O", 0.7069, 0.4381, 0.6509], ["O", 0.1261, 0.5295, 0.8943], ["O", 0.1089, 0.8156, 0.6015], ["Al", 0.4656, 0.8315, 0.6299], ["Ta", 0.5874, 0.5589, 0.8306], ["Al", 0.7469, 0.8975, 0.6529], ["O", 0.6806, 0.1777, 0.8848], ["O", 0.503, 0.0716, 0.7202], ["O", 0.564, 0.5988, 0.694], ["Al", 0.2547, 0.9144, 0.9171], ["O", 0.2448, 0.4377, 0.5045], ["Ta", 0.1949, 0.9612, 0.6037], ["O", 0.275, 0.9522, 0.9683], ["Al", 0.9825, 0.2471, 0.5688], ["Al", 0.8846, 0.1084, 0.6558], ["O", 0.023, 0.2667, 0.8736], ["O", 0.1512, 0.3216, 0.6962], ["Al", 0.1008, 0.4826, 0.7797], ["O", 0.9047, 0.8801, 0.5663], ["O", 0.2004, 0.6949, 0.4767], ["O", 0.889, 0.3509, 0.4513], ["O", 0.3608, 0.6813, 0.7514], ["Al", 0.6163, 0.8304, 0.8005], ["O", 0.5984, 0.1192, 0.8089], ["O", 0.1848, 0.5893, 0.8105], ["O", 0.3982, 0.9327, 0.8942], ["O", 0.0592, 0.0516, 0.4673], ["O", 0.884, 0.503, 0.8847], ["Al", 0.1979, 0.9804, 0.8013], ["O", 0.0574, 0.9578, 0.8278], ["O", 0.7304, 0.0687, 0.9632], ["Ta", 0.0426, 0.0996, 0.8677], ["O", 0.3774, 0.8554, 0.4508], ["Al", 0.1391, 0.6545, 0.9311], ["O", 0.1778, 0.982, 0.7475], ["O", 0.4439, 0.8302, 0.6854], ["O", 0.5282, 0.1675, 0.6051], ["O", 0.0864, 0.5651, 0.5644], ["O", 0.2525, 0.6676, 0.6713], ["O", 0.5984, 0.9152, 0.6259], ["O", 0.128, 0.1392, 0.9841], ["Al", 0.7563, 0.1157, 0.8025], ["O", 0.8747, 0.639, 0.5659], ["O", 0.5789, 0.3074, 0.7114], ["O", 0.2131, 0.7695, 0.9076], ["O", 0.6272, 0.63, 0.9967], ["O", 0.7407, 0.1603, 0.4698], ["O", 0.3789, 0.4792, 0.7006], ["O", 0.254, 0.1942, 0.4823], ["Ta", 0.5594, 0.4443, 0.6728], ["Al", 0.1042, 0.6497, 0.6865], ["Al", 0.9205, 0.5155, 0.5369], ["O", 0.745, 0.9126, 0.789], ["Ta", 0.5951, 0.2801, 0.8426], ["O", 0.218, 0.574, 0.9682], ["O", 0.4001, 0.2141, 0.766], ["O", 0.753, 0.5182, 0.8131], ["Al", 0.2447, 0.424, 0.7193], ["O", 0.167, 0.1502, 0.8176], ["O", 0.9429, 0.3998, 0.5765], ["Ta", 0.2939, 0.2597, 0.8135], ["O", 0.938, 0.9365, 0.7581], ["O", 0.3929, 0.5964, 0.841], ["Ta", 0.0547, 0.9489, 0.7108], ["O", 0.0595, 0.7861, 0.7069], ["O", 0.5115, 0.9083, 0.7699], ["O", 0.2424, 0.3836, 0.7725], ["O", 0.5275, 0.0229, 0.4794], ["O", 0.0083, 0.7065, 0.9536], ["Al", 0.9085, 0.8979, 0.8128], ["O", 0.5345, 0.8395, 0.8466], ["O", 0.1618, 0.0024, 0.5496], ["O", 0.0131, 0.3441, 0.7652], ["O", 0.8651, 0.8855, 0.9867], ["O", 0.1122, 0.9852, 0.6575], ["O", 0.2507, 0.3739, 0.8514], ["Al", 0.6262, 0.0512, 0.5985], ["O", 0.8824, 0.8744, 0.4512], ["Al", 0.0868, 0.0988, 0.5163], ["O", 0.6805, 0.893, 0.7045], ["O", 0.3511, 0.9098, 0.6069], ["O", 0.3301, 0.6266, 0.5522], ["O", 0.5638, 0.2475, 0.521], ["Al", 0.7267, 0.2482, 0.7191], ["O", 0.1257, 0.5371, 0.7264], ["Ta", 0.1994, 0.5848, 0.5218], ["O", 0.855, 0.0477, 0.8396], ["Al", 0.8511, 0.3996, 0.7882], ["O", 0.3572, 0.2525, 0.6762], ["Al", 0.2585, 0.2936, 0.5238], ["Al", 0.4711, 0.6175, 0.5755], ["O", 0.8181, 0.3646, 0.7348], ["O", 0.9494, 0.4001, 0.6574], ["O", 0.1826, 0.3941, 0.6188], ["Al", 0.3081, 0.6837, 0.8021], ["O", 0.5933, 0.6791, 0.7919], ["O", 0.5787, 0.7029, 0.5487], ["Ta", 0.6467, 0.5951, 0.5112], ["Ta", 0.561, 0.3153, 0.5722], ["Al", 0.8191, 0.3335, 0.6296], ["O", 0.0139, 0.5248, 0.491], ["O", 0.8292, 0.7756, 0.6384], ["Al", 0.5393, 0.8545, 0.9024], ["O", 0.5471, 0.4076, 0.8058], ["O", 0.371, 0.3921, 0.9872], ["O", 0.0048, 0.351, 0.9517], ["O", 0.6843, 0.9156, 0.9003], ["Ta", 0.768, 0.0541, 0.9062], ["Al", 0.7946, 0.9603, 0.736], ["O", 0.9357, 0.1195, 0.5401], ["O", 0.7776, 0.2196, 0.6695], ["Al", 0.838, 0.0161, 0.5621]]}, "structure_after_r2scan": {"lattice_angstrom": [[11.229, 0.0, 0.0], [0.0, 11.229, 0.0], [0.0, 0.0, 32.465]], "sites_fractional": [["Ge", 0.9828, 0.9774, 0.4262], ["Ge", 0.2805, 0.2568, 0.4309], ["Ge", 0.9801, 0.4714, 0.4374], ["Ge", 0.2625, 0.7582, 0.4303], ["Ge", 0.4747, 0.9653, 0.4314], ["Ge", 0.7777, 0.2529, 0.4293], ["Ge", 0.4867, 0.4738, 0.4264], ["Ge", 0.7738, 0.772, 0.4308], ["Ge", 0.3738, 0.1113, 0.3874], ["Ge", 0.3712, 0.6173, 0.3875], ["Ge", 0.8759, 0.1179, 0.3837], ["Ge", 0.8748, 0.6157, 0.3917], ["Si", 0.1315, 0.3748, 0.3935], ["Si", 0.1262, 0.8691, 0.3874], ["Si", 0.6359, 0.37, 0.389], ["Si", 0.6266, 0.8735, 0.3892], ["Si", 0.2451, 0.9953, 0.3451], ["Si", 0.2444, 0.4958, 0.3463], ["Si", 0.7445, 0.9965, 0.3448], ["Si", 0.7493, 0.4984, 0.3463], ["Ge", 0.0068, 0.2535, 0.3467], ["Ge", 0.9998, 0.7441, 0.3465], ["Ge", 0.503, 0.2471, 0.3469], ["Ge", 0.5018, 0.7483, 0.3464], ["Ge", 0.1264, 0.1236, 0.3026], ["Ge", 0.3736, 0.3764, 0.3026], ["Ge", 0.1264, 0.6236, 0.3026], ["Ge", 0.3736, 0.8764, 0.3026], ["Ge", 0.6264, 0.1236, 0.3026], ["Ge", 0.8736, 0.3764, 0.3026], ["Ge", 0.6264, 0.6236, 0.3026], ["Ge", 0.8736, 0.8764, 0.3026], ["Ge", 0.0014, 0.9986, 0.2584], ["Ge", 0.2486, 0.2514, 0.2584], ["Ge", 0.0014, 0.4986, 0.2584], ["Ge", 0.2486, 0.7514, 0.2584], ["Ge", 0.5014, 0.9986, 0.2584], ["Ge", 0.7486, 0.2514, 0.2584], ["Ge", 0.5014, 0.4986, 0.2584], ["Ge", 0.7486, 0.7514, 0.2584], ["Ge", 0.3736, 0.1236, 0.2152], ["Ge", 0.3736, 0.6236, 0.2152], ["Ge", 0.8736, 0.1236, 0.2152], ["Ge", 0.8736, 0.6236, 0.2152], ["Si", 0.1264, 0.3764, 0.2152], ["Si", 0.1264, 0.8764, 0.2152], ["Si", 0.6264, 0.3764, 0.2152], ["Si", 0.6264, 0.8764, 0.2152], ["Si", 0.2486, 0.9986, 0.1729], ["Si", 0.2486, 0.4986, 0.1729], ["Si", 0.7486, 0.9986, 0.1729], ["Si", 0.7486, 0.4986, 0.1729], ["Ge", 0.0014, 0.2514, 0.1729], ["Ge", 0.0014, 0.7514, 0.1729], ["Ge", 0.5014, 0.2514, 0.1729], ["Ge", 0.5014, 0.7514, 0.1729], ["Ge", 0.1264, 0.1236, 0.1297], ["Ge", 0.3736, 0.3764, 0.1297], ["Ge", 0.1264, 0.6236, 0.1297], ["Ge", 0.3736, 0.8764, 0.1297], ["Ge", 0.6264, 0.1236, 0.1297], ["Ge", 0.8736, 0.3764, 0.1297], ["Ge", 0.6264, 0.6236, 0.1297], ["Ge", 0.8736, 0.8764, 0.1297], ["Ge", 0.9941, 0.0078, 0.0857], ["Ge", 0.2447, 0.2571, 0.0861], ["Ge", 0.9978, 0.5027, 0.0846], ["Ge", 0.2432, 0.7581, 0.0843], ["Ge", 0.4994, 0.0017, 0.0848], ["Ge", 0.7486, 0.2521, 0.0847], ["Ge", 0.4945, 0.5086, 0.0863], ["Ge", 0.7465, 0.7521, 0.0852], ["Ge", 0.3597, 0.1176, 0.0419], ["Ge", 0.375, 0.6381, 0.0411], ["Ge", 0.8798, 0.1394, 0.0385], ["Ge", 0.8655, 0.6213, 0.0404], ["Si", 0.1324, 0.3891, 0.0424], ["Si", 0.1133, 0.8849, 0.0425], ["Si", 0.6278, 0.387, 0.0447], ["Si", 0.6305, 0.8862, 0.042], ["Si", 0.2054, 0.0287, 0.0002], ["Si", 0.2732, 0.4942, 0.0016], ["Si", 0.7764, 0.9874, 0.0025], ["Si", 0.7161, 0.5235, 0.9985], ["Ge", 0.0269, 0.2628, 0.9948], ["Ge", 0.9718, 0.7704, 0.0002], ["Ge", 0.4632, 0.2878, 0.0148], ["Ge", 0.5219, 0.7488, 0.9984], ["Al", 0.033, 0.4689, 0.6118], ["O", 0.7136, 0.2972, 0.5847], ["Ta", 0.9348, 0.7326, 0.5947], ["O", 0.4604, 0.3853, 0.6245], ["O", 0.925, 0.05, 0.9096], ["Al", 0.465, 0.0607, 0.776], ["O", 0.9737, 0.1377, 0.6994], ["O", 0.6784, 0.0328, 0.5447], ["Al", 0.4378, 0.2033, 0.712], ["Al", 0.8673, 0.5924, 0.8347], ["O", 0.0091, 0.6048, 0.6392], ["Al", 0.7257, 0.4946, 0.9028], ["O", 0.5379, 0.4788, 0.5566], ["Al", 0.0035, 0.4004, 0.8988], ["Ta", 0.3848, 0.6487, 0.6935], ["O", 0.652, 0.616, 0.8768], ["O", 0.2169, 0.1302, 0.6115], ["O", 0.1068, 0.2319, 0.5386], ["Al", 0.3828, 0.8993, 0.8384], ["O", 0.8591, 0.9607, 0.6823], ["O", 0.7632, 0.4791, 0.5116], ["O", 0.9535, 0.5007, 0.8025], ["O", 0.7184, 0.7133, 0.4776], ["O", 0.9287, 0.1965, 0.6149], ["O", 0.532, 0.5462, 0.4725], ["Al", 0.5201, 0.9083, 0.7146], ["Ta", 0.9806, 0.3022, 0.7052], ["O", 0.3433, 0.0276, 0.8097], ["O", 0.397, 0.3572, 0.4448], ["Ta", 0.2897, 0.2732, 0.6192], ["O", 0.1584, 0.0294, 0.8915], ["O", 0.775, 0.0175, 0.6144], ["O", 0.4971, 0.786, 0.9471], ["O", 0.747, 0.1056, 0.7448], ["O", 0.3511, 0.2891, 0.5632], ["O", 0.8785, 0.7444, 0.8285], ["O", 0.7542, 0.2656, 0.8094], ["O", 0.4478, 0.6681, 0.6236], ["Al", 0.2344, 0.5196, 0.8543], ["O", 0.2662, 0.8236, 0.8133], ["Al", 0.6238, 0.1133, 0.5], ["O", 0.424, 0.2324, 0.8465], ["O", 0.6202, 0.3981, 0.8777], ["O", 0.7448, 0.4659, 0.9545], ["O", 0.6963, 0.4257, 0.6504], ["O", 0.1158, 0.5233, 0.8919], ["O", 0.0956, 0.8053, 0.6003], ["Al", 0.4542, 0.8227, 0.6277], ["Ta", 0.5783, 0.5515, 0.8285], ["Al", 0.7371, 0.8865, 0.6504], ["O", 0.6693, 0.1693, 0.8832], ["O", 0.4905, 0.0601, 0.7184], ["O", 0.5513, 0.5887, 0.6918], ["Al", 0.2438, 0.9093, 0.9147], ["O", 0.2258, 0.4341, 0.5053], ["Ta", 0.1804, 0.9505, 0.6019], ["O", 0.2659, 0.9514, 0.9652], ["Al", 0.9713, 0.239, 0.5659], ["Al", 0.878, 0.0968, 0.6528], ["O", 0.0113, 0.2603, 0.8704], ["O", 0.14, 0.3113, 0.6935], ["Al", 0.0895, 0.4731, 0.7772], ["O", 0.8956, 0.8654, 0.5618], ["O", 0.1958, 0.6911, 0.475], ["O", 0.8935, 0.3445, 0.4498], ["O", 0.3487, 0.6719, 0.7484], ["Al", 0.6064, 0.8226, 0.7993], ["O", 0.5868, 0.1114, 0.8068], ["O", 0.1736, 0.58, 0.8078], ["O", 0.3862, 0.9284, 0.8912], ["O", 0.0559, 0.0517, 0.4652], ["O", 0.8743, 0.4949, 0.882], ["Al", 0.1865, 0.9732, 0.7983], ["O", 0.0467, 0.9499, 0.8245], ["O", 0.7214, 0.0615, 0.9626], ["Ta", 0.029, 0.0923, 0.8645], ["O", 0.3724, 0.8555, 0.4495], ["Al", 0.1339, 0.6472, 0.9293], ["O", 0.1656, 0.9748, 0.7444], ["O", 0.4319, 0.8206, 0.6833], ["O", 0.5228, 0.1592, 0.6025], ["O", 0.0638, 0.5767, 0.5632], ["O", 0.2391, 0.6533, 0.6681], ["O", 0.588, 0.9057, 0.6237], ["O", 0.1255, 0.1384, 0.9831], ["Al", 0.7443, 0.1044, 0.8002], ["O", 0.8456, 0.6284, 0.5621], ["O", 0.568, 0.2953, 0.7095], ["O", 0.2047, 0.7636, 0.9053], ["O", 0.6227, 0.6286, 0.9907], ["O", 0.7394, 0.1601, 0.4697], ["O", 0.3665, 0.4682, 0.6977], ["O", 0.2569, 0.1947, 0.4798], ["Ta", 0.5481, 0.4333, 0.6714], ["Al", 0.0911, 0.6396, 0.6838], ["Al", 0.9056, 0.5086, 0.5332], ["O", 0.7332, 0.9078, 0.7874], ["Ta", 0.5855, 0.2723, 0.8403], ["O", 0.2213, 0.5639, 0.9634], ["O", 0.389, 0.2051, 0.7634], ["O", 0.7428, 0.5088, 0.8108], ["Al", 0.2321, 0.4149, 0.7166], ["O", 0.1553, 0.1431, 0.8145], ["O", 0.9382, 0.3934, 0.5722], ["Ta", 0.2829, 0.2519, 0.8108], ["O", 0.9257, 0.9256, 0.7552], ["O", 0.3815, 0.5888, 0.8382], ["Ta", 0.0417, 0.94, 0.7082], ["O", 0.0507, 0.7778, 0.7036], ["O", 0.5007, 0.8989, 0.7684], ["O", 0.231, 0.3754, 0.7697], ["O", 0.5232, 0.0209, 0.4775], ["O", 0.0072, 0.7, 0.9542], ["Al", 0.8981, 0.8898, 0.8102], ["O", 0.5233, 0.8307, 0.8451], ["O", 0.1494, 0.9894, 0.5478], ["O", 0.0028, 0.3336, 0.7628], ["O", 0.8634, 0.8836, 0.9848], ["O", 0.0869, 0.9812, 0.6533], ["O", 0.2389, 0.3664, 0.8486], ["Al", 0.6174, 0.0407, 0.5957], ["O", 0.8804, 0.8753, 0.4497], ["Al", 0.074, 0.0874, 0.5153], ["O", 0.6687, 0.8818, 0.7023], ["O", 0.3369, 0.9012, 0.6066], ["O", 0.3158, 0.6186, 0.551], ["O", 0.5565, 0.2428, 0.5191], ["Al", 0.7159, 0.2379, 0.7166], ["O", 0.112, 0.5268, 0.7237], ["Ta", 0.183, 0.584, 0.5202], ["O", 0.8475, 0.0402, 0.8364], ["Al", 0.8404, 0.3895, 0.7858], ["O", 0.3471, 0.2382, 0.673], ["Al", 0.2474, 0.2882, 0.5219], ["Al", 0.4588, 0.6099, 0.5732], ["O", 0.8068, 0.3545, 0.7325], ["O", 0.937, 0.3906, 0.6548], ["O", 0.1702, 0.3884, 0.6156], ["Al", 0.2966, 0.6747, 0.799], ["O", 0.5864, 0.6714, 0.7898], ["O", 0.5668, 0.6986, 0.5484], ["Ta", 0.645, 0.5967, 0.5107], ["Ta", 0.553, 0.309, 0.5701], ["Al", 0.8067, 0.3212, 0.6285], ["O", 0.0045, 0.5264, 0.4892], ["O", 0.822, 0.7669, 0.6347], ["Al", 0.5268, 0.8513, 0.9008], ["O", 0.5374, 0.4001, 0.8037], ["O", 0.3701, 0.3892, 0.988], ["O", 0.999, 0.3436, 0.9495], ["O", 0.6733, 0.9094, 0.8982], ["Ta", 0.7566, 0.0472, 0.9058], ["Al", 0.782, 0.9514, 0.7335], ["O", 0.9256, 0.1077, 0.539], ["O", 0.7681, 0.2063, 0.6674], ["Al", 0.8281, 0.0016, 0.5591]]}, "definitions": "The barrier for holes is the channel's valence edge less the insulator's, and that for electrons is the insulator's conduction edge less the channel's. By our own rule, the glass's valence edge passes over one filled level for every 20 anions, which in oxides usually puts it 0.2 to 0.7 eV under the highest, and with nitrogen can put it further. Its conduction edge passes over up to as many empty levels that are spread over fewer than ten atoms.", "run_times": ["r²SCAN and HSE06 on the channel's crystal in our DFT code (8 atoms): 227 s on 16 vCPUs (AMD EPYC).", "melt, quench and vibrations of the glass with PET-MAD, 6 runs (112 atoms): 2,034 to 2,178 s each on 4 vCPUs (AMD EPYC).", "r²SCAN relaxation of the glass in our DFT code, 6 runs (112 atoms): 104 to 454 s each on 16 vCPUs (AMD EPYC, Intel Xeon).", "levels of the glass in our DFT code, once with HSE06 and twice with dielectric-dependent PBE0, 6 runs (112 atoms): 170 to 621 s each on 16 vCPUs (AMD EPYC, Intel Xeon).", "melt and quench of the insulator on the channel with PET-MAD, 10 runs (244 atoms): 523 to 1,383 s each on 16 vCPUs (Intel Xeon).", "r²SCAN relaxation of the stack in our DFT code, 10 runs (244 atoms): 176 to 555 s each on 16 vCPUs (AMD EPYC, Intel Xeon)."]}